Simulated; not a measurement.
{"what": "the N 1s XPS line at a defect", "defect": "a dangling bond on N, backed by two Si and one Ga", "place": "1.1 Å into the amorphous Si₃N₄ from interface 1, the metal face, (0001), of Al₀.₂₅Ga₀.₇₅N under Si₃N₄", "stack": "Si₃N₄ on the polar faces of Al₀.₂₅Ga₀.₇₅N", "series": ["XPS lines: the dangling bonds of one stack, in a stack of Si₃N₄ on the polar faces of Al₀.₂₅Ga₀.₇₅N", "XPS lines: the dangling bond left at site 152 in a stack of Si₃N₄ on the polar faces of Al₀.₂₅Ga₀.₇₅N, and in stacks of the same bonding, by the channel's share of Al"], "model": "The clean cell has 292 atoms and is 11.5 × 11.5 Å in the plane. It repeats 12 Å of Al₀.₂₅Ga₀.₇₅N and 11 Å of amorphous Si₃N₄, with no vacuum. In the plane the Al₀.₂₅Ga₀.₇₅N has r²SCAN's lattice constant of GaN (a = 3.184 Å). About a quarter of each plane's cations are Al, at random, but its band edges are an ordered alloy's. The film is one small network of about 3.0 g/cm³, which stands in for the glass. 10% of its atoms are H, which its band edges and permittivity leave out. Interface 1 has ten Ga–N and three Al–N bonds to the film. Interface 2 has seven N–Si bonds to the film, with three threefold N atoms left unbonded to it. Both faces' bonding was chosen by counting electrons, to fill every bond and to offset the crystal's polarisation. In r²SCAN the highest filled level, which lies mostly on N in the film, is 0.5 eV over the channel's valence edge. The cell has one twofold N atom, five fourfold N atoms and one fivefold Si atom. The cell has the bonds of a model of Si₃N₄ on the polar faces of GaN. That is one of 48 networks that were annealed by switching bonds under a model of springs, with 21 H atoms on chosen sorts of site. The learned potential PET-MAD relaxed the lowest, and r²SCAN chose among eight for a low energy, a clean gap, a small field in the channel and a usual density. The cell was aged until 47 anneals and pushes with PET-MAD proposed nothing that r²SCAN put 0.01 eV lower. r²SCAN then relaxed its atoms and its period. A real interface has many local structures, and this is only one.", "method": "XPS binding energies by ΔSCF in VASP 6.6.1, with plane waves to 420 eV and PAW potentials, in the screened hybrid HSE06, the meta-GGA r²SCAN and the GGA PBEsol, each self-consistent. A binding energy is the total energy with one core electron taken from one atom, less the ground state's, with the atoms held. The valence electrons relax about the hole. The hole is spherical and has no spin, and the other core electrons are frozen, so there are no multiplets, spin–orbit splittings, satellites or widths. The structures were relaxed beforehand in our DFT code's HSE06. The runs have the one k-point (¼, ¼, ¼). The electron leaves the cell, and the hole's periodic images are removed by this study's own solution of Komsa and Pasquarello's model, with the layers' calculated optical permittivities. That leaves a lone hole at its nearest interface, with the thick layer on each side going on for ever, and with any layer of under 8.5 Å between them as it is. No layer has free carriers. The defect has the lowest form that a search found near its site, from starts that were built by rule or proposed by learned potentials. It's named as it was built, and its bonds show what it became. Only a few of the added and near atoms have a hole. Most near ones were picked for a bond to an added atom or for the largest change of their potential in our DFT code, so they aren't typical. Each charge has the spin that a search for lower electronic states found in our DFT code, and keeps it with the hole. Of the charges that stayed at the defect, those given are up to three that HSE06 has lowest as the Fermi level crosses the gap of Al₀.₂₅Ga₀.₇₅N, with the one at its top, and the neutral one of a bare O vacancy. None under −4 was tried, and those over +4 only for some impurities and added protons. The defect's own images are removed by that model too, with static permittivities, and its cell is lined up with the clean stack at the far atoms. The PAW files are Al_GW, Ga_d, H, N and Si_GW. VASP's warning from BRMIX comes once, as a charged cell's run starts from neutral atoms' densities, and is harmless there. Where mixing didn't settle, a run went on by direct minimisation, and any error from FEXCP is that first try's.", "known_errors": "Against measurements, this study's HSE06 values (r²SCAN's at metals) were off on average by 0.32 eV (28.4%) in 55 shifts of atoms at interfaces or defects (with the right sign in 50 of the 51 of 0.3 eV or more), 0.33 eV (12.1%) in 16 shifts between layers (with the right sign in 16 of the 16 of 0.3 eV or more) and 0.42 eV (42% of a typical shift of 1 eV) in 38 lines counted from another element's or from a metal's Fermi level. Our marks are 25% with nine right signs in ten for each of the first two groups, and 0.5 eV for the third. By those, the first misses. Without GeO₂'s values, whose miss led us to change Ge's PAW file, the first group was 0.29 eV (26.6%) off, and the first misses. 49 more measured values have no calculated one. A measured peak's assignment to a bonding is itself often inferred, and some were measured on another shell, as Ga's and Ge's 3d. As a test of the frozen core, HSE06's shifts between gas molecules were set against all-electron ΔSCF in PySCF: N 1s was, on average over 5 shifts, 0.07 eV (2%) off. In r²SCAN, a cell of twice the area moved six shifts in three clean stacks by up to 0.04 eV (4% of a shift of 1 eV), and a 4 × 4 mesh of k-points by up to 0.01. A shift between two layers includes this model's interface dipole. Its error can only be judged from the band offsets, which have the functional's own error too. In our DFT code's HSE06 its barrier for holes from Al₀.₂₅Ga₀.₇₅N into amorphous Si₃N₄, at its (0001) face, is 0.83 eV (19% of the latter layer's calculated gap) under one laboratory's measurement. Over this study's defects the size checks average 0.02, 0.03 and 0.07 eV at charges 0, ±1 and ±2 (about 9, 3 and 6% of the initial-state changes), though far-reaching forms have none. At ±3 and ±4, where few have one, the correction for the defect's images averages 0.4 eV (25%). No higher charge has one, so those are the least sure. ", "notes": ["An unpaired electron splits the lines of the atoms that it lies on, and the values are of the mean.", "No value is given where it wasn't run, as r²SCAN's hole had drawn electrons into an empty level. That is so in HSE06 for N151 in charge 0.", "No value is given where the hole pulls an empty level under the filled ones, and draws electrons into it, which sudden photoemission need not do. That is so in r²SCAN and PBEsol for N151 in charge 0 and N185 in charge 0."], "conventions": "A shift is positive where the binding energy is higher, and counts from a layer's mean line in the clean stack: N 1s from that of the Al₀.₂₅Ga₀.₇₅N. A mean line is that of the layer's regular inner atoms, with their mean initial state and the mean screening of up to three of them. A shift's initial-state part is that of the core's Kohn–Sham level in the ground state, and its final-state part is the rest, which comes from how the hole is screened. Each binding energy is calculated as a difference from the same line in a gas, and put on an absolute scale by the measured N 1s at 405.56 eV in NH₃ (as given in Huang, J. Chem. Theory Comput., 20, 7990, 2024). A shift uses no measured value. The valence edge of Al₀.₂₅Ga₀.₇₅N is its bulk's, at the layer's middle in the clean stack, in each functional's own bands, and a crystal's includes spin–orbit coupling. Its distance from this cell's last filled level is our DFT code's, with r²SCAN's for PBEsol. A measurement from the Fermi level is higher by that level's height over the edge. An IAO charge is an atom's charge in our DFT code's intrinsic atomic orbitals, in HSE06, without the hole. Atoms keep their numbers in the clean stack. A depth counts from the plane that divides two layers, which an interface's own atoms can lie on either side of. Interface 1 is the metal face, (0001), of Al₀.₂₅Ga₀.₇₅N under Si₃N₄. Interface 2 is the N face, (000-1), of Al₀.₂₅Ga₀.₇₅N under Si₃N₄. Added atoms follow the last. A change is an atom's binding energy with the defect, less its own in the clean stack. Places in Å count from the defect's centre, with z across the layers. A size check is what a cell of twice the area, relaxed again, would add to a line's initial-state part, going by the potential at that atom in our DFT code's HSE06. The values don't include it.", "mean_lines_of_the_clean_stack": [{"line": "N 1s", "layer": "Al₀.₂₅Ga₀.₇₅N", "inner_atoms": 45, "of_which_a_hole_counts_in_the_mean": 1, "shift_eV": "the zero", "N 1s binding energy from the valence edge of Al₀.₂₅Ga₀.₇₅N, eV": {"HSE06": 395.01, "r²SCAN": 395.48, "PBEsol": 395.91}, "standard_deviation_of_their_initial_state_shifts_in_PBEsol_eV": 0.23, "slope_of_the_layer's_initial_state_shifts_along_z_in_PBEsol_eV_per_nm": -0.14, "part of the line that is screening by the other layers, in the continuum model, eV": 0.01}, {"line": "N 1s", "layer": "amorphous Si₃N₄", "inner_atoms": 38, "of_which_a_hole_counts_in_the_mean": 3, "shift_eV": {"HSE06": 0.16, "r²SCAN": 0.19, "PBEsol": 0.14}, "N 1s binding energy from the valence edge of Al₀.₂₅Ga₀.₇₅N, eV": {"HSE06": 395.16, "r²SCAN": 395.67, "PBEsol": 396.05}, "standard_deviation_of_their_initial_state_shifts_in_PBEsol_eV": 0.32, "slope_of_the_layer's_initial_state_shifts_along_z_in_PBEsol_eV_per_nm": 0.28, "part of the line that is screening by the other layers, in the continuum model, eV": -0.02}], "the_same_atoms_in_the_clean_stack": [{"atom": "N151", "place": "1.1 Å into the amorphous Si₃N₄ from interface 1", "bonds_angstrom": {"H152": 1.031, "Si208": 1.825, "Si211": 1.829, "Ga148": 1.964}, "iao_charge": -0.93, "N 1s shift, eV": {"HSE06": 0.79, "r²SCAN": 0.82, "PBEsol": 0.7}, "parts_of_PBEsol's_shift_eV": {"initial_state": 0.03, "final_state": 0.67}}, {"atom": "N185", "place": "2.7 Å into the amorphous Si₃N₄ from interface 1", "bonds_angstrom": {"H186": 1.026, "Si193": 1.703, "Si199": 1.744}, "bond_angles_degrees": [110, 111, 136], "iao_charge": -1.0, "N 1s shift, eV": {"HSE06": 0.46, "r²SCAN": 0.52, "PBEsol": 0.41}, "parts_of_PBEsol's_shift_eV": {"initial_state": -0.43, "final_state": 0.84}}], "with_the_defect": [{"charge": "+1", "net_spin_moment_mu_B": 0, "Fermi levels at which our DFT code's HSE06 has it lowest of the charges that stayed at the defect, in eV over the valence edge of Al₀.₂₅Ga₀.₇₅N where that layer comes nearest, in a gap of 3.72 eV": [0.0, 1.5], "place": "1.4 Å into the amorphous Si₃N₄ from interface 1", "new_bonds_angstrom": {"N151–N185": 1.52}, "atoms_with_a_hole": [{"atom": "N151", "which": "0.0 Å from the defect's centre", "place": "1.4 Å into the amorphous Si₃N₄ from interface 1", "bonds_angstrom": {"N185": 1.524, "Si211": 1.902, "Si208": 1.921, "Ga148": 2.129}, "iao_charge": -0.63, "N 1s shift, eV": {"HSE06": 2.74, "r²SCAN": 2.67, "PBEsol": 2.49}, "parts_of_PBEsol's_shift_eV": {"initial_state": 2.37, "final_state": 0.12}, "change_eV": {"HSE06": 1.95, "r²SCAN": 1.85, "PBEsol": 1.79}, "parts_of_PBEsol's_change_eV": {"initial_state": 2.33, "final_state": -0.54}, "size_check_eV": 0.02}, {"atom": "N185", "which": "1.5 Å from the defect's centre", "place": "2.2 Å into the amorphous Si₃N₄ from interface 1", "bonds_angstrom": {"H186": 1.046, "N151": 1.524, "Si199": 1.924, "Si193": 1.958}, "iao_charge": -0.54, "N 1s shift, eV": {"HSE06": 3.74, "r²SCAN": 3.67, "PBEsol": 3.42}, "parts_of_PBEsol's_shift_eV": {"initial_state": 3.04, "final_state": 0.38}, "change_eV": {"HSE06": 3.28, "r²SCAN": 3.16, "PBEsol": 3.01}, "parts_of_PBEsol's_change_eV": {"initial_state": 3.47, "final_state": -0.46}, "size_check_eV": 0.02}], "near_atoms_angstrom": {"N151": [0.0, 0.0, 0.0], "N185": [0.7, -1.05, 0.85], "Si211": [0.37, 1.81, 0.47], "Si208": [-1.85, -0.45, 0.23], "H186": [0.64, -1.93, 0.28], "Ga148": [0.07, -0.18, -2.12], "Si199": [-0.51, -1.41, 2.3], "N169": [-1.96, -0.65, 1.91], "N253": [-0.92, 2.69, -0.22], "N275": [0.11, 1.84, 2.18], "N266": [-2.03, -2.05, -0.34], "N276": [1.94, 2.17, -0.15], "N243": [-2.84, 0.78, -0.26], "Si193": [2.61, -0.92, 1.28], "N123": [0.52, 1.6, -2.71], "N130": [-1.71, -0.68, -2.73], "H170": [-2.18, 0.16, 2.47]}, "PBEsol's initial-state changes of the near atoms' lines, with no hole, eV": {"N151 1s": 2.33, "N185 1s": 3.47, "Si211 2p": 0.45, "Si208 2p": 0.59, "Ga148 2p": 0.57, "Si199 2p": 0.85, "N169 1s": 0.68, "N253 1s": 0.44, "N275 1s": 0.28, "N266 1s": 0.35, "N276 1s": 0.33, "N243 1s": 0.43, "Si193 2p": 1.16, "N123 1s": 0.4, "N130 1s": 0.37}}, {"charge": "0", "net_spin_moment_mu_B": 1, "hirshfeld_spins_in_dft's_HSE06": {"N151": 0.59, "N185": 0.13}, "Fermi levels at which our DFT code's HSE06 has it lowest of the charges that stayed at the defect, in eV over the valence edge of Al₀.₂₅Ga₀.₇₅N where that layer comes nearest, in a gap of 3.72 eV": [1.51, 1.73], "place": "1.1 Å into the amorphous Si₃N₄ from interface 1", "atoms_with_a_hole": [{"atom": "N151", "which": "0.0 Å from the defect's centre", "place": "1.1 Å into the amorphous Si₃N₄ from interface 1", "bonds_angstrom": {"Si208": 1.801, "Si211": 1.804, "Ga148": 1.959}, "bond_angles_degrees": [107, 120, 120], "iao_charge": -0.76, "size_check_eV": 0.0}, {"atom": "N185", "which": "2.5 Å from the defect's centre", "place": "2.6 Å into the amorphous Si₃N₄ from interface 1", "bonds_angstrom": {"H186": 1.026, "Si193": 1.715, "Si199": 1.746}, "bond_angles_degrees": [110, 112, 133], "iao_charge": -0.94, "N 1s shift, eV": {"HSE06": 0.31}, "change_eV": {"HSE06": -0.15}, "size_check_eV": -0.01}], "near_atoms_angstrom": {"N151": [0.0, 0.0, 0.0], "Si208": [-1.61, -0.67, 0.47], "Si211": [0.55, 1.58, 0.67], "Ga148": [0.26, -0.39, -1.9], "N185": [1.22, -1.67, 1.42], "N253": [-0.73, 2.54, 0.02], "H186": [1.09, -2.37, 0.68], "N243": [-2.68, 0.54, 0.02], "N169": [-1.6, -0.91, 2.14], "N276": [2.14, 1.93, 0.08], "N275": [0.36, 1.58, 2.41], "N266": [-1.81, -2.28, -0.09], "N123": [0.74, 1.4, -2.51], "Si199": [-0.14, -1.71, 2.51], "N130": [-1.52, -0.92, -2.52], "Si198": [-2.34, 2.18, 0.54], "H170": [-1.77, -0.11, 2.74]}, "PBEsol's initial-state changes of the near atoms' lines, with no hole, eV": {"N151 1s": 0.15, "Si208 2p": -0.15, "Si211 2p": -0.11, "Ga148 2p": -0.09, "N185 1s": 0.32, "N253 1s": 0.2, "N243 1s": 0.06, "N169 1s": -0.05, "N276 1s": -0.01, "N275 1s": -0.07, "N266 1s": -0.07, "N123 1s": -0.03, "Si199 2p": 0.01, "N130 1s": -0.05, "Si198 2p": 0.09}}, {"charge": "−1", "net_spin_moment_mu_B": 0, "Fermi levels at which our DFT code's HSE06 has it lowest of the charges that stayed at the defect, in eV over the valence edge of Al₀.₂₅Ga₀.₇₅N where that layer comes nearest, in a gap of 3.72 eV": [1.74, 3.72], "place": "1.1 Å into the amorphous Si₃N₄ from interface 1", "atoms_with_a_hole": [{"atom": "N151", "which": "0.0 Å from the defect's centre", "place": "1.1 Å into the amorphous Si₃N₄ from interface 1", "bonds_angstrom": {"Si208": 1.729, "Si211": 1.735, "Ga148": 1.878}, "bond_angles_degrees": [107, 117, 119], "iao_charge": -1.08, "N 1s shift, eV": {"HSE06": -1.54, "r²SCAN": -1.48, "PBEsol": -1.44}, "parts_of_PBEsol's_shift_eV": {"initial_state": -1.87, "final_state": 0.43}, "change_eV": {"HSE06": -2.33, "r²SCAN": -2.3, "PBEsol": -2.13}, "parts_of_PBEsol's_change_eV": {"initial_state": -1.91, "final_state": -0.22}, "size_check_eV": -0.01}, {"atom": "N185", "which": "2.8 Å from the defect's centre", "place": "2.8 Å into the amorphous Si₃N₄ from interface 1", "bonds_angstrom": {"H186": 1.021, "Si193": 1.685, "Si199": 1.716}, "bond_angles_degrees": [110, 111, 139], "iao_charge": -1.0, "N 1s shift, eV": {"HSE06": -0.35, "r²SCAN": -0.28, "PBEsol": -0.35}, "parts_of_PBEsol's_shift_eV": {"initial_state": -1.18, "final_state": 0.83}, "change_eV": {"HSE06": -0.81, "r²SCAN": -0.79, "PBEsol": -0.76}, "parts_of_PBEsol's_change_eV": {"initial_state": -0.75, "final_state": -0.01}, "size_check_eV": -0.01}], "near_atoms_angstrom": {"N151": [0.0, 0.0, 0.0], "Si208": [-1.56, -0.6, 0.45], "Si211": [0.47, 1.55, 0.62], "Ga148": [0.21, -0.34, -1.84], "N253": [-0.78, 2.64, 0.05], "N185": [1.28, -1.84, 1.62], "H186": [1.11, -2.42, 0.8], "N243": [-2.73, 0.57, 0.05], "N169": [-1.6, -0.88, 2.13], "N276": [2.09, 1.96, 0.08], "N275": [0.32, 1.6, 2.4], "N266": [-1.85, -2.23, -0.09], "N123": [0.7, 1.44, -2.51], "Si199": [-0.16, -1.7, 2.54], "N130": [-1.57, -0.88, -2.51], "H170": [-1.78, -0.08, 2.73], "N122": [1.54, -1.7, -2.35]}, "PBEsol's initial-state changes of the near atoms' lines, with no hole, eV": {"N151 1s": -1.91, "Si208 2p": -0.86, "Si211 2p": -0.78, "Ga148 2p": -0.74, "N253 1s": -0.55, "N185 1s": -0.75, "N243 1s": -0.58, "N169 1s": -0.62, "N276 1s": -0.52, "N275 1s": -0.53, "N266 1s": -0.59, "N123 1s": -0.45, "Si199 2p": -0.58, "N130 1s": -0.46, "N122 1s": -0.42}}], "agreement_of_the_functionals_on_the_changes": {"margin": 0.1, "all methods": {"on_each_atom's_sign": {"agree": 4, "disagree": 0}, "on_each_pair's_order": {"agree": 6, "disagree": 0}}, "r²SCAN against HSE06": {"on_each_atom's_sign": {"agree": 4, "disagree": 0}, "on_each_pair's_order": {"agree": 6, "disagree": 0}, "mean_difference": -0.0425, "mean_absolute_difference_as_percent_of_the_mean_size": 3.2, "mean_absolute_difference_in_changes_between_atoms_as_percent_of_their_mean_size": 2.9}, "PBEsol against HSE06": {"on_each_atom's_sign": {"agree": 4, "disagree": 0}, "on_each_pair's_order": {"agree": 6, "disagree": 0}, "mean_difference": -0.045, "mean_absolute_difference_as_percent_of_the_mean_size": 8.1, "mean_absolute_difference_in_changes_between_atoms_as_percent_of_their_mean_size": 8.3}}, "median minutes for one hole on 32 CPUs, with each functional starting from the last one's orbitals": {"PBEsol": 4.9, "r²SCAN": 5.8, "HSE06": 44.0}, "run_times": ["single points of the ground state in VASP, in PBEsol, then r²SCAN, then HSE06, 4 runs (291 to 292 atoms): 3,664 to 12,322 s each on 32 vCPUs (AMD EPYC).", "single points with a core hole in VASP, in PBEsol, then r²SCAN, then HSE06, 11 runs (291 to 292 atoms): 2,336 to 11,215 s each on 32 vCPUs (AMD EPYC, Intel Xeon).", "single points with a core hole in VASP, in PBEsol, then r²SCAN (291 atoms): 2,360 s on 32 vCPUs (AMD EPYC)."]}